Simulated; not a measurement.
{"series": "H atoms through openings in monolayer 1H-WS₂", "what_changes": "the opening", "about": "These values are gathered from the members' own records, and the series may have further members that aren't given here. A pair of members is compared in the methods that have both. The methods disagree on it if two put it in opposite orders, each by more than any stated margin, and it's otherwise too close to tell if one is within that margin. Signs are counted likewise. A percentage is null where the mean size is within the margin. Agreement between methods doesn't show that they're right.", "quantities": [{"quantity": "the barrier for one neutral atom to pass through, from where it lands on the upper face (0 where it falls into the opening; a low one can hide a deep trap, as it leaves out the energy to get away), in eV", "methods_and_checks": ["Plane-wave PAW DFT in VASP 6.6.1, on a neutral, free-standing sheet. r²SCAN+rVV10 (in TaS₂ and NbS₂, rev-vdW-DF2) relaxed the minima and paths, which the learned potential PET-MAD-S 1.6 proposed, and the other functionals are single points at its structures. Energies are static, with no zero-point terms. This kind missed its only measured barrier: r²SCAN+rVV10 gives 4.2 eV for H through flat graphene, four times the 1.0 eV that one lab infers for it (Sun et al., arXiv:1912.09220), perhaps of another process. H's binding to graphene is within 3% of a value inferred from its lifetime on graphite, and Si's bond in graphene's vacancy within 4% of its imaged length. Six of seven observed sites or moments are right. The exception is H on h-BN, which is seen on B in a thin film, and here rests unbonded. Nothing is checked for the chalcogenides, or for a barrier at a defect. The search can miss a lower path or minimum. Two random cases that were searched again, harder and from another seed, gave the same within 1 meV, which is too few to say how often. The cell's size is still untested for atoms. The other functionals are at the main one's lattice constant, so part of their spread is strain. In graphene and h-BN, RPBE gains about 0.8 eV for each Å by which the sheet's bonds lengthen in all, which can be most of a low barrier, and rev-vdW-DF2 a third of that. "], "members": [{"member": "no defect", "note": "In r²SCAN+rVV10 the top lies 0.5 eV over the free atom, so a landed atom leaves the sheet more easily than it passes, unless leaving has as high a barrier, which wasn't calculated.", "r²SCAN+rVV10": 1.01, "HSE06+D3(BJ)": 1.04, "rev-vdW-DF2": 0.9, "RPBE+D3(0)": 0.92}, {"member": "one S vacancy in the upper face", "r²SCAN+rVV10": 2.34, "HSE06+D3(BJ)": 2.38, "rev-vdW-DF2": 2.23, "RPBE+D3(0)": 2.22}, {"member": "two S vacancies, one in each face and as close as they can be", "note": "In r²SCAN+rVV10 the top lies 1.9 eV under the free atom, so the barrier and any rate are only those of moving between two bound sites, and not of getting free. In r²SCAN+rVV10 the opening holds the atom 2.1 eV more tightly than the perfect sheet's face does, so getting away costs more than passing.", "r²SCAN+rVV10": 0.58, "HSE06+D3(BJ)": 0.58, "rev-vdW-DF2": 0.56, "RPBE+D3(0)": 0.59}], "agreement": {"margin": 0.1, "all methods": {"on_each_member's_sign": {"agree": 3, "disagree": 0}, "on_each_pair's_order": {"agree": 3, "disagree": 0}}, "HSE06+D3(BJ) against r²SCAN+rVV10": {"on_each_member's_sign": {"agree": 3, "disagree": 0}, "on_each_pair's_order": {"agree": 3, "disagree": 0}, "mean_difference": 0.0233, "mean_absolute_difference_as_percent_of_the_mean_size": 1.8, "mean_absolute_difference_in_changes_between_members_as_percent_of_their_mean_size": 2.3}, "rev-vdW-DF2 against r²SCAN+rVV10": {"on_each_member's_sign": {"agree": 3, "disagree": 0}, "on_each_pair's_order": {"agree": 3, "disagree": 0}, "mean_difference": -0.08, "mean_absolute_difference_as_percent_of_the_mean_size": 6.1, "mean_absolute_difference_in_changes_between_members_as_percent_of_their_mean_size": 5.1}, "RPBE+D3(0) against r²SCAN+rVV10": {"on_each_member's_sign": {"agree": 3, "disagree": 0}, "on_each_pair's_order": {"agree": 3, "disagree": 0}, "mean_difference": -0.0667, "mean_absolute_difference_as_percent_of_the_mean_size": 5.6, "mean_absolute_difference_in_changes_between_members_as_percent_of_their_mean_size": 7.4}}}, {"quantity": "the atom's binding energy in the deepest minimum that was found at the opening with the sheet's atoms in their places, from the free atom (positive where it binds), in eV", "methods_and_checks": ["Plane-wave PAW DFT in VASP 6.6.1, on a neutral, free-standing sheet. r²SCAN+rVV10 (in TaS₂ and NbS₂, rev-vdW-DF2) relaxed the minima and paths, which the learned potential PET-MAD-S 1.6 proposed, and the other functionals are single points at its structures. Energies are static, with no zero-point terms. This kind missed its only measured barrier: r²SCAN+rVV10 gives 4.2 eV for H through flat graphene, four times the 1.0 eV that one lab infers for it (Sun et al., arXiv:1912.09220), perhaps of another process. H's binding to graphene is within 3% of a value inferred from its lifetime on graphite, and Si's bond in graphene's vacancy within 4% of its imaged length. Six of seven observed sites or moments are right. The exception is H on h-BN, which is seen on B in a thin film, and here rests unbonded. Nothing is checked for the chalcogenides, or for a barrier at a defect. The search can miss a lower path or minimum. Two random cases that were searched again, harder and from another seed, gave the same within 1 meV, which is too few to say how often. The cell's size is still untested for atoms. The other functionals are at the main one's lattice constant, so part of their spread is strain. In graphene and h-BN, RPBE gains about 0.8 eV for each Å by which the sheet's bonds lengthen in all, which can be most of a low barrier, and rev-vdW-DF2 a third of that. "], "members": [{"member": "no defect", "r²SCAN+rVV10": 0.46, "HSE06+D3(BJ)": 0.41, "rev-vdW-DF2": 0.54, "RPBE+D3(0)": 0.46}, {"member": "one S vacancy in the upper face", "r²SCAN+rVV10": 2.5, "HSE06+D3(BJ)": 2.57, "rev-vdW-DF2": 2.48, "RPBE+D3(0)": 2.37}, {"member": "two S vacancies, one in each face and as close as they can be", "r²SCAN+rVV10": 2.52, "HSE06+D3(BJ)": 2.6, "rev-vdW-DF2": 2.51, "RPBE+D3(0)": 2.37}], "agreement": {"margin": 0.1, "all methods": {"on_each_member's_sign": {"agree": 3, "disagree": 0}, "on_each_pair's_order": {"agree": 2, "disagree": 0, "too_close_to_tell": 1}}, "HSE06+D3(BJ) against r²SCAN+rVV10": {"on_each_member's_sign": {"agree": 3, "disagree": 0}, "on_each_pair's_order": {"agree": 2, "disagree": 0, "too_close_to_tell": 1}, "mean_difference": 0.0333, "mean_absolute_difference_as_percent_of_the_mean_size": 3.6, "mean_absolute_difference_in_changes_between_members_as_percent_of_their_mean_size": 6.3}, "rev-vdW-DF2 against r²SCAN+rVV10": {"on_each_member's_sign": {"agree": 3, "disagree": 0}, "on_each_pair's_order": {"agree": 2, "disagree": 0, "too_close_to_tell": 1}, "mean_difference": 0.0167, "mean_absolute_difference_as_percent_of_the_mean_size": 2.0, "mean_absolute_difference_in_changes_between_members_as_percent_of_their_mean_size": 4.9}, "RPBE+D3(0) against r²SCAN+rVV10": {"on_each_member's_sign": {"agree": 3, "disagree": 0}, "on_each_pair's_order": {"agree": 2, "disagree": 0, "too_close_to_tell": 1}, "mean_difference": -0.0933, "mean_absolute_difference_as_percent_of_the_mean_size": 5.1, "mean_absolute_difference_in_changes_between_members_as_percent_of_their_mean_size": 7.3}}}]}